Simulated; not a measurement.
{"formula": "Cs2HgBrCl3", "space_group": "Immm", "property": "effective masses", "method": {"name": "r²SCAN+rVV10 without spin–orbit coupling or phonons, as the bare bands' conductivity masses, averaged over each edge's carriers at 300 K", "program": "The DFT code and BoltzTraP2 26.3.1", "known_error": "In our tests against HSE06 with spin–orbit coupling, r²SCAN's mean masses were 8% off for the electrons of 12 semiconductors and 13% off for the holes of nine, which were mostly too light."}, "notes": ["A carrier's mass is the harmonic mean over directions.", "The distance to the next band is the least at one k-point, among the states within 0.1 eV of the edge.", "Spin–orbit coupling on its heavy atoms can change the masses markedly.", "Values are capped at 50 mₑ. A heavier mass is only rough, and the interpolation's noise can make it far too light.", "Coordinates of k are in the reciprocal axes of the conventional cell.", "The remaining notes are on the crystal's structure and ground state.", "The gap of a halide in r²SCAN+rVV10 is typically 25 to 35% too narrow, by our tests."], "structure": {"cell": {"a": 5.377, "b": 5.48, "c": 16.886}, "sites": [["Cs", "4i", 0, 0, 0.358], ["Hg", "2a", 0, 0, 0], ["Br", "2d", 0.5, 0, 0.5], ["Cl", "2b", 0, 0.5, 0.5], ["Cl", "4i", 0, 0, 0.1563]], "relaxed_in": "r²SCAN+rVV10", "starting_structure": "a calculated one from the Alexandria database"}, "values": {"electron_mass_mₑ": 0.61, "electron_masses_by_direction_mₑ": {"along b": 0.44, "along a": 0.5, "along c": 1.5}, "electron_density_of_states_mass_mₑ": 0.65, "effective_density_of_conduction_states_at_300_K_per_cm3": 1.3e+19, "conduction_bottom_at": "Γ", "distance_to_the_next_conduction_band_eV": 3.17, "hole_mass_mₑ": 0.53, "hole_masses_by_direction_mₑ": {"along b": 0.31, "along a": 0.41, "along c": "over 50"}, "hole_density_of_states_mass_mₑ": 1.4, "effective_density_of_valence_states_at_300_K_per_cm3": 4.4e+19, "valence_top_at": "zone-boundary point k = (0.5, 0.5, 0)", "distance_to_the_next_valence_band_eV": 0.46}, "ground_state": {"method": "r²SCAN+rVV10", "program": "dft", "energy_above_hull_meV_per_atom": 25, "magnetic_order": "none"}, "notes_on_the_results": {"notes": ["Holes, whose edge lies at the zone-boundary point k = (0.5, 0.5, 0): 0.31 mₑ along b, 0.41 along a and 9700 along c, with a harmonic mean of 0.53. Their density-of-states mass, with all bands and valleys, is 1.44 mₑ. At the edge's own wavevector, the next band lies 0.56 eV lower. Among the states within 0.1 eV of the edge, that vertical distance falls to about 0.46 eV."]}, "run_times": {"this_property": ["r²SCAN+rVV10 single point with band energies (7 atoms, 36 k-points, bands at 48 k-points): 14 s on 4 vCPUs (Intel Xeon).", "r²SCAN+rVV10 single point with band energies, 5 runs (7 atoms, 36 k-points): from 9 s (bands at 320 k-points) to 16 s (bands at 256 k-points) on 16 vCPUs (Intel Xeon), summing to 57 s.", "BoltzTraP2, band interpolation and Boltzmann transport (7 atoms, 2 bands, 756 irreducible k-points): 18 s on 4 vCPUs (Intel Xeon).", "Together these used 17 vCPU-minutes."]}}